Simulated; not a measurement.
{"formula": "CuAsO2", "space_group": "P-1", "property": "refractive index and optical absorption", "method": {"name": "r²SCAN+rVV10 by independent particles, moved to HSE06's gap, without excitons, local fields, phonons or spin–orbit coupling", "program": "dft", "known_error": "In our tests on 54 crystals with direct gaps over 1.2 eV, it missed the refractive index measured below the gap by 3% on average, while Abbe numbers were about a quarter too high, and absorption near the edge was often only half the measured."}, "notes": ["Local fields would lower the index and the absorption most for light polarised perpendicular to its layers. In our tests on four layered semiconductors, that index less the one within the layers was 0.2 to 0.6 too high, so a large birefringence may be half the real one, and a small one many times too small or of the wrong sign.", "The onsets share the error of HSE06's gap. In our tests on 80 compounds of Cu or Ag, HSE06 missed the measured gap by 0.35 eV on average, and was usually too narrow.", "Coordinates of k are in the reciprocal axes of the conventional cell.", "The remaining notes are on the crystal's structure and ground state.", "r²SCAN binds monovalent Cu in oxides too weakly against divalent Cu and the metal, by about 0.1 eV for each Cu atom in our test against measurement. So it makes Cu₂O unstable against CuO and Cu, though the real one is stable.", "r²SCAN+rVV10 puts Cu's and Ag's filled d levels too high, so such a compound's gap is typically 0.8 to 1.5 eV too narrow, and can close."], "structure": {"cell": {"a": 4.616, "b": 5.132, "c": 5.552, "alpha": 61.77, "beta": 71.4, "gamma": 75.54}, "sites": [["Cu", "2i", 0.0626, 0.2171, 0.0415], ["As", "2i", 0.3737, 0.3203, 0.4176], ["O", "2i", 0.2634, 0.895, 0.6514], ["O", "2i", 0.3969, 0.3174, 0.7387]], "relaxed_in": "r²SCAN+rVV10", "starting_structure": "a calculated one from the Alexandria database"}, "values": {"refractive_index_at_long_wavelengths": 2.26, "electronic_permittivity": 5.11, "refractive_index_at_589_nm": 2.38, "refractive_index_at_589_nm_by_polarisation": {"at 24° from a": 2.2, "at 39° from c": 2.29, "at 7° from b": 2.62}, "birefringence_at_long_wavelengths": 0.329, "birefringence_at_589_nm": 0.42, "abbe_number": null, "onset_of_direct_absorption_at_1_per_μm_eV": 3.2, "onset_above_band_gap_eV": 0.82, "onset_of_direct_absorption_at_10_per_μm_eV": 3.36, "direct_absorption_at_589_nm_per_μm": 0, "efficiency_of_an_ideal_solar_cell_0.5_μm_thick_by_direct_absorption_percent": 5.0}, "ground_state": {"method": "r²SCAN+rVV10", "program": "dft", "energy_above_hull_meV_per_atom": 117, "magnetic_order": "none"}, "notes_on_the_results": {"notes": ["Every transition is moved up by 1.05 eV, which makes the least direct gap 2.45 eV, as in HSE06. The band gap in HSE06 is 2.38 eV, and without phonons nothing is absorbed between the two.", "The transition across r²SCAN+rVV10's least direct gap, at the zone-boundary point k = (0.5, 0, 0.5), is forbidden or nearly so: its Kane energy 2|p|²/m is under 0.01 eV. No transition at that point up to 3.0 eV higher has a mean Kane energy of 1 eV.", "Direct absorption that is under 1 per μm, but can still matter in a thick piece, begins at the least direct gap of 2.45 eV.", "Some polarisation reaches 1 per μm at 2.90 eV, and at 3.43 eV all of them do, a spread of 0.53 eV. The first polarisation lies at 17° from b and the last at 27° from a, 84° apart.", "Up to 9 eV, the mean ε₂, smoothed by 0.1 eV, has a peak of 6.7 at 6.3 eV.", "The mean index rises by 0.1124 from 656 to 486 nm, for an Abbe number of 12.3, which doesn't count, since the crystal absorbs at or near those wavelengths.", "Sunlight (AM1.5G) offers 7.8 mA/cm² above the band gap of 2.38 eV, of which a film 500 nm thick on a mirror, with no reflection at its front, absorbs 2.7 by direct transitions. With only the radiative loss of a perfect absorber with that gap, a film's efficiency would be 5.0%."]}, "run_times": {"this_property": ["HSE06 single point with band energies (8 atoms, 150 k-points, bands at 3 k-points): 18 s on 16 vCPUs (AMD EPYC).", "r²SCAN+rVV10 single point with independent-particle optics (8 atoms, 150 k-points, 71 bands, k·p interpolation between the k-points): 42 s on 4 vCPUs (AMD EPYC).", "r²SCAN+rVV10 single point with independent-particle optics (8 atoms, 150 k-points, 1 k-point for the optics, 11 empty bands): 21 s on 4 vCPUs (AMD EPYC).", "Together these used 9.0 vCPU-minutes."]}}